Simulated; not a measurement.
{"formula": "MgZr5Ru4", "space_group": "P4/mmm", "property": "magnetic ground state among collinear orders", "method": {"name": "r²SCAN", "program": "dft", "known_error": "On metals with no moment on V to Ni or in an f shell in our tests, it told rightly whether a magnet has a net moment or is an antiferromagnet in 4 of 7, gave moments to 7 of 18 that have no magnetic order, and made weak magnets' moments several times too large. Its competing phases and elements may have used any of our builds. Put on one zero, their energies agreed within 0.13 meV per atom in nine of ten, but about one magnetic run in fifty ended in another state."}, "notes": ["The moments are spins alone, and a site's is that within a sphere whose radius is about 0.4 of its atom's shortest bond.", "A label such as Zr2 counts that element's sites, in the structure's order."], "caution": "Some of these results are doubtful; see the notes after them.", "values": {"magnetic_order": "antiferromagnetic", "kind_of_order_is_decided_in_this_method": false, "net_moment_μB_per_formula_unit": 0.0, "site_moments_μB": {"Zr2": [0.18, -0.18]}, "list_of_orders": [{"order": "the ground state's order (spins opposed in all of the Zr2–Zr2 pairs at 3.93 Å and all at 13.00 Å)", "energy_meV_per_magnetic_atom": -2.3}, {"order": "spins opposed in all of the Zr2–Zr2 pairs at 3.93 Å and none at 13.00 Å", "energy_meV_per_magnetic_atom": -2.2}, {"order": "no moments", "energy_meV_per_magnetic_atom": 0}]}, "structure": {"cell": {"a": 3.272, "c": 16.968}, "sites": [["Mg", "1a", 0, 0, 0], ["Zr", "1d", 0.5, 0.5, 0.5], ["Zr", "2h", 0.5, 0.5, 0.1173], ["Zr", "2h", 0.5, 0.5, 0.3082], ["Ru", "2g", 0, 0, 0.2117], ["Ru", "2g", 0, 0, 0.4042]], "relaxed_in": "r²SCAN", "starting_structure": "a calculated one from the Alexandria database"}, "ground_state": {"method": "r²SCAN", "program": "dft", "energy_above_hull_meV_per_atom": 38}, "notes_on_the_results": {"notes": ["By their coarse meshes of k-points, the list's energies can be several meV off.", "The magnetic order is undecided, since the lowest states are too close to rank with confidence. The values are for one of them. Spins are parallel out to 3.27 Å, and opposed in all of the Zr2–Zr2 pairs at 3.98 Å and in none at 4.63 Å. The spins form alternating (001) layers, 4.0 to 13.0 Å apart. Only some starts reach its moments, and DFT often gives such a metal moments that the real one lacks, so this one's may not be real.", "This is the lowest state found from 14 collinear starts. The list's distances and energies, per magnetic atom, are from rougher runs with fewer k-points, on the structure relaxed from parallel spins. With the two compared states relaxed and with the full k-points, this state lies 1.7 meV per magnetic atom below the state without moments. The atoms that count as magnetic here are 2/5 of the Zr."]}}